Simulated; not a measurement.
{"formula": "SrTaO2N", "space_group": "Pmn2_1", "property": "electric field gradients and quadrupole couplings", "method": {"name": "r²SCAN", "program": "dft", "known_error": "In our tests on 74 crystals, 83 quadrupole couplings of various elements lay typically 10% from the measured ones, and within 25% four times in five, though small ones can be far off."}, "notes": ["The gradients are for atoms at rest. Vzz is the tensor's principal value of largest size. A coupling is the size of eQVzz/h, for the isotope's tabulated quadrupole moment Q (Stone, IAEA, INDC(NDS)-0833, 2021). A site's number counts its element's sites in the structure's order.", "Spin–orbit coupling is left out, which can move the gradients at and beside Ta. In our tests it moved some heavy elements' by next to nothing, and Bi's in Bi₂Se₃ by over half.", "The remaining notes are on the crystal's structure and ground state.", "The gap in r²SCAN is typically 20 to 30% too narrow, by our tests."], "caution": "Some of these results are doubtful; see the notes after them.", "values": {"sites": {"Sr1": {"Vzz_1e21_V_per_m2": -1.9, "asymmetry": 0.53, "isotope": "87Sr", "quadrupole_coupling_size_MHz": 14.0, "highest_NQR_line_MHz": 2.28}, "Sr2": {"Vzz_1e21_V_per_m2": -1.06, "asymmetry": 0.67, "isotope": "87Sr", "quadrupole_coupling_size_MHz": 7.84, "highest_NQR_line_MHz": 1.26}, "Ta": {"Vzz_1e21_V_per_m2": 11.9, "asymmetry": 0.9, "isotope": "181Ta", "quadrupole_coupling_size_MHz": 914, "highest_NQR_line_MHz": 179}, "O1": {"Vzz_1e21_V_per_m2": 2.46, "asymmetry": 0.27, "isotope": "17O", "quadrupole_coupling_size_MHz": 1.52, "highest_NQR_line_MHz": 0.45}, "O2": {"Vzz_1e21_V_per_m2": 2.35, "asymmetry": 0.19, "isotope": "17O", "quadrupole_coupling_size_MHz": 1.46, "highest_NQR_line_MHz": 0.434}, "O3": {"Vzz_1e21_V_per_m2": 1.97, "asymmetry": 0.55, "isotope": "17O", "quadrupole_coupling_size_MHz": 1.22, "highest_NQR_line_MHz": 0.347}, "N": {"Vzz_1e21_V_per_m2": -3.0, "asymmetry": 0.37, "Vzz_axis": "towards a neighbouring Ta", "isotope": "14N", "quadrupole_coupling_size_MHz": 1.48, "highest_NQR_line_MHz": 1.25}}}, "structure": {"cell": {"a": 7.916, "b": 5.768, "c": 5.748}, "sites": [["Sr", "2a", 0, 0.23, 0], ["Sr", "2a", 0, 0.7669, 0.4982], ["Ta", "4b", 0.2486, 0.2688, 0.493], ["O", "2a", 0, 0.2311, 0.5559], ["O", "2a", 0, 0.7702, 0.9623], ["O", "4b", 0.2262, 0.9979, 0.2665], ["N", "4b", 0.2264, 0.4997, 0.2566]], "relaxed_in": "r²SCAN", "starting_structure": "a calculated one from the Open Quantum Materials Database"}, "ground_state": {"method": "r²SCAN", "program": "dft", "energy_above_hull_meV_per_atom": 0, "magnetic_order": "none"}, "notes_on_the_results": {"notes": ["By Löwdin's projections, N's p orbital along the axis of Vzz holds 1.45 electrons, and the two across it 1.38 each on average. These counts move charge from anions to cations, so they compare only between sites with like neighbours, and to about 0.03 electron. In our tests an imbalance of under 0.2 electron followed the gradient poorly.", "Where the asymmetry is near 1, Vzz's sign and axis say little."]}, "run_times": {"this_property": ["r²SCAN single point with electric field gradients (20 atoms, 150 k-points): 31 s on 4 vCPUs (AMD EPYC).", "r²SCAN single point (20 atoms, 150 k-points): 42 s on 4 vCPUs (AMD EPYC).", "Together these used 4.9 vCPU-minutes."]}}